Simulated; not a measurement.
{"formula": "Ti3CrC2As2", "space_group": "P3m1", "property": "orbital make-up of the electronic states", "method": {"name": "r²SCAN, with Löwdin's projections of the states", "program": "our DFT code", "known_error": "In our tests on 61 crystals, our DFT code and VASP agreed within 0.05 eV on a centre and 1 point on a share nine times in ten, but another choice of orbitals often changes a share by 10 to 60% of itself, and typically moves a centre by 0.1 eV, or by 0.3 for an early metal's d and 0.7 for a metal's p."}, "notes": ["Our DFT code projects the states on free atoms' orbitals, made orthogonal by Löwdin's method, and our own script averages over energy, so counts and shares are approximate.", "A shell's centre is the mean energy of the middle 80% of its filled states, over all its element's atoms, and its marks are the means around their 10% and 90% points. Its count includes its share of the bonds, so a formally empty shell has one too.", "Energies are from the Fermi level, and states are counted down to −17 eV. A shell may have gaps between its marks, so its centre is a mean and needn't be a level. Weight in a distant band can pull a mark far out, and the centre too.", "Densities of states are of both spins, and are converged to about 5%, except beside narrow peaks and in dips. Those at the Fermi level are averaged over about 0.1 eV, so beside a steep edge they take in its tail.", "The rest of the states lies in shells that aren't named, such as most elements' outer s, or in no orbital, as between the atoms. Most metals' empty p shells aren't projected on, so their neighbours' counts and shares take in part of that weight.", "The remaining notes are on the crystal's structure and ground state.", "r²SCAN puts the magnetic metals Cr, Fe and Co too low in energy beside many of their compounds, so one that has been made can seem unstable, most of all where that element is among its competing phases.", "A non-collinear magnetic order, of which none was calculated, may be lower.", "r²SCAN can give a metal moments that are too large, or that the real one lacks, and can choose the wrong order."], "caution": "The crystal's structure or ground state is in some doubt; see the notes after the results.", "values": {"filled_shells": {"Ti 3d": {"electrons_per_atom": 2.8, "centre_eV": -2.79, "lower_mark_eV": null, "upper_mark_eV": -0.5}, "Cr 3d": {"electrons_per_atom": 5.0, "centre_eV": -2.6, "lower_mark_eV": -6.2, "upper_mark_eV": -0.7}, "C 2p": {"electrons_per_atom": 3.4, "centre_eV": -3.61, "lower_mark_eV": -5.3, "upper_mark_eV": -2.2}, "As 4s": {"electrons_per_atom": 1.6, "centre_eV": -11.41, "lower_mark_eV": -13.0, "upper_mark_eV": -8.3}, "As 4p": {"electrons_per_atom": 3.7, "centre_eV": -3.55, "lower_mark_eV": -6.1, "upper_mark_eV": -1.0}}, "states_at_the_fermi_level_per_eV_per_atom": 0.42, "mean_states_per_eV_per_atom_in_ranges_from_the_fermi_level": {"−1.5 to 0 eV": 0.46, "−0.3 to 0 eV": 0.43, "0 to 0.3 eV": 0.36, "0 to 1.5 eV": 0.49}, "shares_at_the_fermi_level_percent": {"Ti 3d": 58, "Cr 3d": 19, "As 4p": 14, "C 2p": 5, "As 4s": 1, "the rest": 3}, "states_at_the_fermi_level_per_eV_per_atom_of_its_element": {"Ti 3d": 0.65, "Cr 3d": 0.62, "C 2p": 0.088, "As 4s": 0.012, "As 4p": 0.23}}, "structure": {"cell": {"a": 3.203, "c": 11.626}, "sites": [["Ti", "1a", 0, 0, 0], ["Ti", "1a", 0, 0, 0.3146], ["Ti", "1b", "1/3", "2/3", 0.5097], ["Cr", "1b", "1/3", "2/3", 0.8154], ["C", "1c", "2/3", "1/3", 0.4124], ["C", "1c", "2/3", "1/3", 0.9072], ["As", "1a", 0, 0, 0.6709], ["As", "1b", "1/3", "2/3", 0.1571]], "relaxed_in": "r²SCAN", "starting_structure": "a calculated one from the Open Quantum Materials Database"}, "ground_state": {"method": "r²SCAN", "program": "our DFT code", "energy_above_hull_meV_per_atom": 66, "magnetic_order": "antiferromagnetic"}, "notes_on_the_results": {"notes": ["Part of Ti 3d lies far down, among the s bands, which pull its lower mark down to −7.5 eV, so that isn't given as a value.", "Within 1.5 eV of the Fermi level the density of states, per eV and atom and averaged over about 0.1 eV, is highest (0.66) at the upper end of that range. Within 1.5 eV of the Fermi level it is lowest (0.32) at +0.20 eV.", "The remaining notes are on the crystal's structure and ground state.", "In its magnetic order, a distortion shifts atoms by up to 0.06 Å, which is averaged out in the structure that is given."]}, "run_times": {"this_property": ["Our DFT code, r²SCAN single point with density of states (32 atoms, 126 k-points, 792-point k-mesh for the density of states, spin-polarised): 6.7 min on 16 vCPUs (AMD EPYC)."]}}